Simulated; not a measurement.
{"formula": "CsCeTeS", "space_group": "P-6m2", "property": "orbital make-up of the electronic states", "method": {"name": "r²SCAN+rVV10, with Löwdin's projections of the states", "program": "our DFT code", "known_error": "In our tests on 61 crystals, our DFT code and VASP agreed within 0.05 eV on a centre and 1 point on a share nine times in ten, but another choice of orbitals often changes a share by 10 to 60% of itself, and typically moves a centre by 0.1 eV, or by 0.3 for an early metal's d and 0.7 for a metal's p."}, "notes": ["Our DFT code projects the states on free atoms' orbitals, made orthogonal by Löwdin's method, and our own script averages over energy, so counts and shares are approximate.", "A shell's centre is the mean energy of the middle 80% of its filled states, over all its element's atoms, and its marks are the means around their 10% and 90% points. Its count includes its share of the bonds, so a formally empty shell has one too.", "Energies are from the valence-band top, and states are counted down to −12 eV, or −17 for Cs 5p, Ce 5d, Te 5s, Te 5p and S 3p. A shell may have gaps between its marks, so its centre is a mean and needn't be a level. Weight in a distant band can pull a mark far out, and the centre too.", "The shares of the highest filled and the lowest empty state are means over any states that are degenerate with them. Those within 0.3 eV can differ, since a flatter band nearby can outweigh that state.", "The rest of the states lies in shells that aren't named, such as most elements' outer s, or in no orbital, as between the atoms. Most metals' empty p shells aren't projected on, so their neighbours' counts and shares take in part of that weight.", "The empty d shell of Cs isn't projected on, so the other atoms' shares take in part of that weight.", "The d shell of Ce is wide enough to take in part of the neighbours' states, so its weight in the filled states can be too high.", "These states are calculated without spin–orbit coupling, which would split Ce 4f, Cs 5p and Te 5p.", "The remaining notes are on the crystal's structure and ground state.", "r²SCAN leaves the 4f electron of trivalent Ce at the Fermi level, which can make an insulator a metal. A partly filled 4f shell has several states in r²SCAN, and a calculation can end in one that is up to 0.1 eV per atom above the lowest.", "r²SCAN+rVV10 can choose the wrong magnetic order, or give one to a crystal that really has none."], "caution": "The crystal's structure or ground state is in some doubt; see the notes after the results.", "values": {"filled_shells": {"Cs 5p": {"electrons_per_atom": 6.0, "centre_eV": -9.43, "lower_mark_eV": -9.9, "upper_mark_eV": -9.1}, "Ce 5d": {"electrons_per_atom": 1.7, "centre_eV": null, "lower_mark_eV": null, "upper_mark_eV": -1.6}, "Ce 4f": {"electrons_per_atom": 1.2, "centre_eV": -0.19, "lower_mark_eV": -1.8, "upper_mark_eV": 0.0}, "Te 5s": {"electrons_per_atom": 1.7, "centre_eV": -10.55, "lower_mark_eV": -10.8, "upper_mark_eV": -9.5}, "Te 5p": {"electrons_per_atom": 4.7, "centre_eV": -1.97, "lower_mark_eV": -3.1, "upper_mark_eV": -1.4}, "S 3p": {"electrons_per_atom": 4.9, "centre_eV": -3.01, "lower_mark_eV": -3.5, "upper_mark_eV": -2.1}}, "shares_within_0.3_eV_of_the_valence_band_top_percent": {"Ce 4f": 99}, "shares_within_0.3_eV_of_the_conduction_band_bottom_percent": {"Ce 4f": 85, "Ce 5d": 8, "Te 5p": 1, "S 3p": 1, "the rest": 4}, "shares_of_the_highest_filled_state_percent": {"Ce 4f": 100}, "shares_of_the_lowest_empty_state_percent": {"Ce 5d": 65, "S 3p": 3, "Ce 4f": 2, "Te 5p": 1, "the rest": 29}}, "structure": {"cell": {"a": 4.443, "c": 16.952}, "sites": [["Cs", "1a", 0, 0, 0], ["Cs", "1d", "1/3", "2/3", 0.5], ["Ce", "2i", "2/3", "1/3", 0.2277], ["Te", "2g", 0, 0, 0.3387], ["S", "2h", "1/3", "2/3", 0.1456]], "relaxed_in": "r²SCAN+rVV10", "starting_structure": "a calculated one from the Open Quantum Materials Database"}, "ground_state": {"method": "r²SCAN+rVV10", "program": "our DFT code", "energy_above_hull_meV_per_atom": 27, "magnetic_order": "antiferromagnetic", "kind_of_order_is_decided_in_this_method": false}, "notes_on_the_results": {"notes": ["Part of Ce 5d lies far down, among the s bands, which pull its lower mark down to −10.7 eV, and can pull its centre too, which comes out at −3.45 eV, so neither is given as a value.", "The highest energy at which Cs 5p holds most of the states is −8.91 eV, and the next band begins 5.00 eV above that.", "The remaining notes are on the crystal's structure and ground state.", "The magnetic order is undecided, since the states that were compared may fill their orbitals differently.", "Beside the open 4f shell of trivalent Ce, the gap in r²SCAN+rVV10 usually opens at the 4f levels, and one of this size was typically a third of HSE06's in our tests."]}, "run_times": {"this_property": ["Our DFT code, r²SCAN+rVV10 single point with density of states (16 atoms, 84 k-points, 416-point k-mesh for the density of states, spin-polarised): 7.1 min on 16 vCPUs (Intel Xeon)."]}}